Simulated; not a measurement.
{"formula": "TiAgAl2", "space_group": "P4/mmm", "property": "optical response and colour of a metal", "method": {"name": "r²SCAN", "program": "dft", "known_error": "In our tests on 21 metals, its reflectance near 633 nm missed the measured one by 4 percentage points in the median, but by 19 to 28 in copper, TiN and AuAl₂, and in an earlier test by 38 in VN."}, "notes": ["The spectrum is that of independent particles, without local fields or spin–orbit coupling. The free electrons' damping isn't calculated, but taken as 0.1 eV. The transitions between bands are smeared by 0.1 eV, and their lifetimes, which would smooth peaks and dips, are left out.", "A reflectance is a flat surface's at normal incidence, and the colour is that of its mirror reflection in daylight. They and ε are means over polarisations. The film is free-standing and has that mean ε, and the sunlight is AM1.5G. The sphere is far smaller than the wavelength, and a value for a range is a mean over photon energy.", "r²SCAN puts the filled d bands of Ag too high, so any transitions from them begin too low, in a true metal by some tenths of an eV.", "The lowest plasmon is taken as the first energy at which ε₁ rises through zero with an ε₂ under 2, or under 5 if that zero is sharp. The strongest peak of energy loss can lie far higher. Over 8 eV ε₁ often grazes zero, so the plasmon can be many eV wide, and another zero could have counted. Its energy hasn't been tested against measurement."], "values": {"unscreened_plasma_energy_of_free_electrons_eV": 4.57, "least_unscreened_plasma_energy_over_polarisations_eV": 4.19, "polarisation_of_plasmon_and_onset": "along c", "lowest_plasmon_eV": 16.36, "interband_onset_eV": null, "reflectance_percent": {"450 nm": 43, "550 nm": 48, "633 nm": 45, "650 nm": 45}, "permittivity_at_633_nm": {"ε1": 5.9, "ε2": 16}, "interband_ε2": {"0.5 eV": 28, "0.75 eV": 23, "1 eV": 24, "1.25 eV": 19, "1.5 eV": 17, "2 eV": 16, "3 eV": 13, "5 eV": 12}, "colour_CIELAB": {"L*": 74, "a*": -3, "b*": 4, "C*": 5}, "sunlight_absorbed_by_an_opaque_piece_percent": 48, "daylight_through_a_10_nm_film_percent": 27, "width_of_hyperbolic_range_eV": 0.0, "absorption_of_a_small_sphere_in_water_um2_per_um3": {"400 to 700 nm": 14, "700 to 1350 nm": 7.2}, "mean_interband_ε2_from_800_to_2500_nm": 22}, "structure": {"cell": {"a": 4.086, "c": 3.821}, "sites": [["Ti", "1a", 0, 0, 0], ["Ag", "1c", 0.5, 0.5, 0], ["Al", "2e", 0, 0.5, 0.5]], "relaxed_in": "r²SCAN", "starting_structure": "a calculated one from the Alexandria database"}, "ground_state": {"method": "r²SCAN", "program": "dft", "energy_above_hull_meV_per_atom": 53, "magnetic_order": "none"}, "notes_on_the_results": {"notes": ["The free electrons' plasma energy is 4.57 eV (4.2 across c and 5.2 along c). The plasmon is given for light polarised along c, where the crystal conducts best. That polarisation's ε₁ first rises through zero at 1.53 eV, but with an ε₂ of 13 that is too damped to count as a plasmon. The lowest zero that is sharp, or has little loss, is the plasmon at 16.36 eV.", "Up to 8 eV, the mean ε₂ of the transitions between bands has a local peak of 17 at 4.3 eV. For light polarised along c, the ε₂ of the transitions between bands is already over 1 at 0.3 eV, the lowest energy that is looked at, so no onset is given. A clear window, in which it stays under 1 just above the plasmon, is looked for only where the plasmon lies under 5 eV.", "At 633 nm, depending on the polarisation, it reflects 48% across c and 40% along c, a contrast of 8 points.", "The absorption of a small sphere of it in water has no strong, clear peak between 0.5 and 5 eV, but rises to 44 μm² per μm³ by 5 eV. The sphere's plasmon needs ε₁ near −3.5 and a small ε₂.", "From 1.23 eV to 1.52 eV, ε₁ is negative for one polarisation and positive for another, and that is the widest of several such stretches. But to count as hyperbolic it has to be larger in size than ε₂ in both, and no such range is 0.05 eV wide. Within that stretch it comes nearest at 1.43 eV, where ε is 2.4 + 20i across c and −1.8 + 14i along c."]}, "run_times": {"this_property": ["r²SCAN single point with independent-particle optics (4 atoms, 896 k-points, 448-point k-mesh for the optics, 45 bands, k·p interpolation between the k-points): 24 s on 4 vCPUs (AMD EPYC)."]}}